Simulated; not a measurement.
{"property": "hyperfine couplings of a paramagnetic defect, as ESR and ENDOR would see them", "host": "germanium", "formula": "Ge", "defect": "Pd on a site of Ge", "symbol": "Pd_Ge", "charge": -1, "spin_S": "1/2", "method": "HSE06 in the plane-wave PAW program VASP 6.6.1 (a patched build), in a supercell at a fixed spin. The starting structure and the spin came from an earlier search over sites, shapes and spins, in r²SCAN and HSE06 in our DFT code.", "no_result": "Its calculation didn't finish. So it has no couplings here, which says nothing of the real defect's.", "run_times": ["an HSE06 relaxation and hyperfine couplings in VASP, with no result as it passed its time limit: 60,004 s on 32 vCPUs (AMD EPYC).", "a rough start in PBEsol or PBEsol+U and an HSE06 relaxation of the other state, in VASP (216 atoms): 24,533 s on 32 vCPUs (AMD EPYC)."]}